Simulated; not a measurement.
{"case": "Te in place of Si at the interface of TiN(001) on Si(001)", "method": "The results below are calculated by density functional theory, and not measured. Each follows the name of its functional. The learned potential PET-MAD relaxed 181 starting structures. From its lowest, undistorted sites and displacements of the best, r²SCAN in our DFT code (PAW, 500 eV, Gaussian smearing of 0.1 eV) relaxed 18 to 0.02 eV/Å on a shifted 3×3 k-mesh, and gave the listed sites' values on 5×5. The slab has a dipole correction. Its two ends are held, at the distance that PET-MAD's relaxation or else the clean cell gave, unless r²SCAN's stress across it was over 0.3 GPa and so reset that. HSE06, also in our DFT code, ran on the whole cell at r²SCAN's structures. Its value is its difference from r²SCAN on 2×2, added to r²SCAN's. Taking that on 2×2 with another shift instead moves the energies and shifts that are given by up to 0.03 eV. For 3 of HSE06's sites our DFT code warned that a state with a gap or unpaired electrons might lie lower, which wasn't pursued. Band edges are the bulk crystal's in the same functional, placed in the cell by the potential at its atoms. For the lower density, only each region's lowest site, and any undistorted rival of a distorted one, were relaxed again by r²SCAN in a wider cell, with spin where they had it and values on 3×3. The meshes leave a change of under about 0.03 eV between the densities unresolved. A site has spin only where a moment is given. Nothing has spin–orbit coupling.", "check_against_measurements": "This method failed its check against measurements: r²SCAN missed 14 segregation and partition energies at silicides and germanides by 0.46 eV (root mean square), against 0.28 eV for guessing zero, though nearly all of those rest on one study each and about half weren't at equilibrium. Its shifts at the lowest site missed 22 measured changes in the effective barrier, mostly at unknown densities of dopant, by 0.26 eV, against 0.29 eV for guessing no change, and had the right sign for only 11 of the 15 that were 0.1 eV or more. No measurement tested the segregation energy from the semiconductor's interior, which site is lowest, the barriers themselves, or any value in HSE06 or at the lower density.", "numerical_checks": "In 24 cases at contacts, r²SCAN single points in VASP came within 0.08 eV of our DFT code's for one segregation energy each and any shift, and a finer k-mesh moved those by up to 0.04 eV. A longer search found no lower site for that energy but for a form of Se in Si that only a dense sheet can take. A slab thinner by a fifth moved four dopants' energies at one contact by up to 0.07 eV from the semiconductor's interior and 0.13 eV from the metal's.", "limits": "This is one ordered interface at 0 K, with one dopant atom in each cell. It has no steps, dislocations, vacancies, clusters or second phases, which can dominate a real sample, and nothing tests whether so much of the dopant would dissolve.", "interface": "Calculated figures here are r²SCAN's, unless another method is named. TiN (rock salt, space group Fm-3m, with a = 4.23 Å before straining) is laid with its (001) face on Si(001), and its [1 0 0] direction along the semiconductor's [3 1 0]. The semiconductor has r²SCAN's own lattice, and the contact is strained to fit it, by +1.7% both along that direction and across it. That leaves it under a mean tension of 7.1 GPa, which a relaxed film lacks. That stress lowers a dopant's energy inside the contact by about 0.22 eV for each 5 Å³ that it adds, and does the opposite for one that shrinks the crystal. This orientation was picked because it fits a small cell, and needn't be the one in which a real film grows. The Si ends in a plane of 5 Si, with 2 bonds between those atoms. The next plane has 8 Ti and 8 N, and the one over it 8 Ti and 8 N. The bonds from the semiconductor to the contact, up to 1.2 times the sum of the covalent radii, are 6 Si–Ti of 2.56 to 2.91 Å and 2 Si–N of 1.84 to 1.86 Å. The slab has 30 Å of the semiconductor under 15 Å of the contact. The contact's far face is held on the strained crystal's sites, and is bare. Hydrogen closes every bond of the semiconductor's far face. The learned potential PET-MAD searched over where the contact begins and how the two lie, and r²SCAN relaxed 2 of its lowest structures. The lowest of those was taken. Short anneals with that potential then found no lower arrangement of the same atoms, and in r²SCAN another is only 0.18 eV higher. The search may have missed a lower structure, and kept only abrupt ones, so any mixing or further reaction of the two crystals is left out. The structure wasn't compared with a measured one.", "definitions": "The segregation energy is that of the cell with Te on the lowest site found at the interface, less that with it on the lowest found in one side's interior, both in place of Si. It is negative where the dopant prefers the interface, which reaches from about 4.0 Å under the boundary to 4.3 Å over it. The boundary is the height at which Si, below, meets TiN. The energies in sites count from that lowest site at the interface. Every cell is neutral and has one dopant, so in an interior too the dopants form a sheet. Its carriers can pass to the other side, 1 to 2 nm away, so that reference isn't a bulk crystal's at a set Fermi level. The shift is the doped cell's barrier for electrons less the clean cell's, from the electrostatic potential at the deep atoms of each side, so that it includes any band bending in the first 1 to 2 nm. The barrier for holes changes by as much the other way. A barrier lies between the Fermi level and a band edge of bulk Si, and is negative where the Fermi level is in that band. Te was also tried as an interstitial, with DFT only where the potential put that near the lowest. Sites that replace different atoms are compared at the chemical potentials that the crystals Si and TiN set. It wasn't tried in place of Ti or N, where it may lie lower.", "warnings": ["HSE06 had a coarse k-mesh here, on which other contacts' shifts were up to about 0.1 eV off.", "Some of these results are doubtful; see the notes after them."], "dopant_density_in_1e14_per_cm2": 1.35, "segregation_energy_eV": {"from the interior of Si": {"r2SCAN": -2.94, "HSE06": -3.12}}, "electron_barrier_shift_eV": {"r2SCAN": 0.05, "HSE06": 0.03}, "lowest_site_at_the_interface": {"relaxed_in": "r2SCAN", "place": "the first atomic layer of Si", "sort": "in place of Si", "height_over_the_boundary_A": -1.3, "neighbours": "2 Si at 2.51 to 2.58 Å and 2 Ti at 2.95 to 3.20 Å", "replaces_atom": 110, "moved_off_that_site_A": 0.7}, "barriers_eV": {"r2SCAN": {"clean": {"for electrons": 0.54, "for holes": 0.24}, "doped": {"for electrons": 0.59, "for holes": 0.19}}, "HSE06": {"clean": {"for electrons": 0.68, "for holes": 0.47}, "doped": {"for electrons": 0.71, "for holes": 0.44}}}, "at_a_lower_density_in_r2SCAN": {"dopant_density_in_1e14_per_cm2": 0.67, "segregation_energy_eV": {"from the interior of Si": -2.61}, "electron_barrier_shift_eV": 0.02, "neighbours_at_the_interface": "2 Si at 2.50 to 2.59 Å, 1 N at 2.79 Å and 2 Ti at 2.92 to 3.19 Å"}, "sites": [{"relaxed_in": "r2SCAN", "place": "the interior of Si", "sort": "in place of Si", "height_over_the_boundary_A": -16.0, "neighbours": "4 Si at 2.66 to 2.67 Å", "replaces_atom": 54, "counts_as_the_interface": false, "energy_eV": {"r2SCAN": 2.94, "HSE06": 3.12}, "raises_the_upper_ends_levels_against_the_lowers_by_eV": {"r2SCAN": 0.54}}, {"relaxed_in": "r2SCAN", "place": "the seventh atomic layer of Si", "sort": "in place of Si", "height_over_the_boundary_A": -9.2, "neighbours": "4 Si at 2.66 to 2.67 Å", "replaces_atom": 69, "counts_as_the_interface": false, "energy_eV": {"r2SCAN": 2.81}, "raises_the_upper_ends_levels_against_the_lowers_by_eV": {"r2SCAN": 0.51}}, {"relaxed_in": "r2SCAN", "place": "the third atomic layer of Si", "sort": "in place of Si", "height_over_the_boundary_A": -3.8, "neighbours": "3 Si at 2.55 to 2.59 Å", "replaces_atom": 118, "largest_move_of_another_atom_A": 1.1, "counts_as_the_interface": true, "energy_eV": {"r2SCAN": 1.69, "HSE06": 1.67}, "electron_barrier_shift_eV": {"r2SCAN": -0.44, "HSE06": -0.52}}, {"relaxed_in": "r2SCAN", "place": "the first atomic layer of Si", "sort": "in place of Si", "height_over_the_boundary_A": -1.5, "neighbours": "3 Si at 2.55 to 2.67 Å and 1 Ti at 2.78 Å", "replaces_atom": 115, "counts_as_the_interface": true, "energy_eV": {"r2SCAN": 0.71}, "electron_barrier_shift_eV": {"r2SCAN": -0.45}}, {"relaxed_in": "r2SCAN", "place": "the first atomic layer of Si", "sort": "in place of Si", "height_over_the_boundary_A": -1.4, "neighbours": "3 Si at 2.56 to 2.75 Å and 1 Ti at 2.84 Å", "replaces_atom": 120, "counts_as_the_interface": true, "energy_eV": {"r2SCAN": 0.94}, "electron_barrier_shift_eV": {"r2SCAN": -0.42}}, {"relaxed_in": "r2SCAN", "place": "the first atomic layer of Si", "sort": "in place of Si", "height_over_the_boundary_A": -1.4, "neighbours": "3 Si at 2.57 to 2.67 Å and 1 Ti at 2.77 Å", "replaces_atom": 125, "counts_as_the_interface": true, "energy_eV": {"r2SCAN": 0.8}, "electron_barrier_shift_eV": {"r2SCAN": -0.45}}, {"relaxed_in": "r2SCAN", "place": "the first atomic layer of Si", "sort": "in place of Si", "height_over_the_boundary_A": -1.3, "neighbours": "2 Si at 2.51 to 2.58 Å and 2 Ti at 2.95 to 3.20 Å", "replaces_atom": 110, "moved_off_that_site_A": 0.7, "counts_as_the_interface": true, "energy_eV": {"r2SCAN": 0.0, "HSE06": 0.0}, "electron_barrier_shift_eV": {"r2SCAN": 0.05, "HSE06": 0.03}}], "change_in_an_electrons_potential_energy": {"about": "In r²SCAN, with the dopant on that lowest site: the median over the other atoms in slices of 4 Å, against the deep atoms of Si.", "height_over_the_boundary_A": [-30, -26, -21, -18, -15, -11, -6, -3, 2, 6, 11, 15], "eV": [0.0, 0.0, 0.0, 0.0, 0.0, 0.0, 0.0, 0.0, -0.07, -0.06, -0.05, -0.05]}, "structures": {"about": "Cartesian positions in Å, both relaxed in r²SCAN. The doped one has the lowest site at the interface, and began from PET-MAD's relaxed structure. Atoms count from 1.", "cell": [[3.8496, 7.6993, 0.0], [-7.6993, 3.8496, 0.0], [0.0, 0.0, 61.0836]], "boundary_z": 38.74, "held_atoms": [1, 2, 9, 10, 17, 18, 25, 26, 33, 34, 41, 42, 43, 44, 45, 46, 47, 48, 49, 50, 180, 181, 182, 183, 190, 191, 192, 193, 200, 201, 202, 203, 210, 211, 212, 213, 220, 221, 222, 223, 230, 231, 232, 233, 240, 241, 242, 243, 250, 251, 252, 253], "clean": ["Si 1.914 4.133 7.873", "Si -3.861 3.785 9.159", "Si -3.861 5.714 10.517", "Si -1.936 1.902 11.876", "Si -1.936 3.827 13.236", "Si -3.861 11.524 14.596", "Si -0.011 1.899 15.957", "Si -1.936 9.599 17.317", "Si 1.914 7.982 7.873", "Si -3.861 7.634 9.159", "Si -3.861 9.564 10.517", "Si -1.936 5.752 11.876", "Si -1.936 7.677 13.236", "Si -0.011 3.824 14.596", "Si -0.011 5.749 15.957", "Si -5.786 5.750 17.317", "Si -1.936 4.133 7.873", "Si -3.861 11.484 9.159", "Si -0.011 1.864 10.517", "Si -1.936 9.601 11.876", "Si -5.786 3.827 13.236", "Si -0.011 7.674 14.596", "Si -0.011 9.599 15.957", "Si 1.914 5.750 17.317", "Si -1.936 7.982 7.873", "Si -0.011 3.785 9.159", "Si -0.011 5.714 10.518", "Si -5.786 5.752 11.876", "Si 1.914 3.827 13.236", "Si -3.861 3.824 14.596", "Si -3.861 5.749 15.957", "Si -1.936 1.900 17.317", "Si -5.786 4.133 7.873", "Si -0.011 7.634 9.159", "Si -0.011 9.563 10.517", "Si 1.914 5.752 11.876", "Si 1.914 7.677 13.236", "Si -3.861 7.674 14.596", "Si -3.861 9.599 15.957", "Si -1.936 5.750 17.317", "H 1.915 5.606 7.671", "H -5.786 7.416 6.500", "H -1.936 1.756 7.670", "H 1.914 7.415 6.500", "H -1.935 3.566 6.500", "H -1.937 5.606 7.671", "H -1.935 9.455 7.669", "H -1.936 7.415 6.500", "H -5.785 5.606 7.670", "H -5.785 3.566 6.500", "Si -5.786 3.825 18.677", "Si -0.011 7.674 20.039", "Si -0.011 9.599 21.399", "Si 1.915 5.751 22.760", "Si 1.915 7.676 24.121", "Si -3.861 7.675 25.482", "Si -3.862 9.599 26.844", "Si -1.931 5.741 28.196", "Si -1.934 7.659 29.558", "Si -0.016 3.816 30.934", "Si 1.914 3.825 18.678", "Si -3.861 3.825 20.038", "Si -3.861 5.749 21.398", "Si -1.936 1.901 22.760", "Si -1.936 3.825 24.122", "Si -3.859 11.525 25.483", "Si -0.005 1.902 26.842", "Si -1.939 9.595 28.207", "Si -5.783 3.824 29.566", "Si -0.009 7.675 30.918", "Si 1.913 7.675 18.677", "Si -3.861 7.674 20.038", "Si -3.861 9.600 21.397", "Si -1.937 5.749 22.760", "Si -1.938 7.676 24.118", "Si -0.008 3.824 25.478", "Si -0.011 5.751 26.834", "Si -5.781 5.755 28.209", "Si 1.908 3.840 29.565", "Si -3.853 3.817 30.923", "Si -1.936 3.825 18.677", "Si 3.838 7.675 20.037", "Si -0.012 1.901 21.398", "Si -1.937 9.600 22.758", "Si -5.787 3.825 24.118", "Si -0.014 7.677 25.477", "Si -0.017 9.600 26.839", "Si 1.908 5.758 28.200", "Si 1.912 7.689 29.554", "Si -3.861 7.680 30.913", "Si -1.936 7.675 18.678", "Si -0.011 3.826 20.038", "Si -0.011 5.750 21.400", "Si -5.786 5.750 22.758", "Si -5.783 7.674 24.118", "Si -3.864 3.826 25.480", "Si -3.860 5.749 26.842", "Si -1.937 1.904 28.191", "Si -1.932 3.818 29.560", "Si 3.833 7.691 30.916", "Si -0.006 5.750 32.273", "Si -5.789 5.695 33.697", "Si -5.741 7.621 35.017", "Si -3.733 3.901 36.482", "Si -2.963 5.871 37.786", "Si -0.008 9.591 32.292", "Si 1.953 5.672 33.599", "Si 1.962 7.546 34.968", "Si -3.819 7.685 36.459", "Si -4.519 9.461 37.886", "Si -3.897 5.752 32.265", "Si -1.945 1.863 33.666", "Si -1.974 3.901 34.882", "Si 3.793 7.596 36.510", "Si -0.721 1.951 37.392", "Si -3.832 9.616 32.261", "Si -1.969 5.829 33.581", "Si -1.963 7.769 34.954", "Si -0.063 3.838 36.191", "Si -0.361 5.757 37.490", "Si -0.013 1.894 32.314", "Si -1.927 9.694 33.662", "Si -5.761 3.837 35.187", "Si -0.009 7.681 36.215", "Si -3.103 1.850 37.394", "Ti -3.265 11.116 39.940", "N -3.273 6.156 39.576", "Ti -4.254 9.092 41.889", "N -4.216 4.264 41.935", "Ti -5.172 7.151 44.004", "N -1.339 10.040 44.079", "Ti -2.174 8.205 39.939", "N -2.282 3.321 39.925", "Ti -3.243 6.187 41.915", "N 0.590 9.084 41.991", "Ti -4.233 4.269 44.041", "N -0.373 7.150 44.073", "Ti 0.635 9.079 39.910", "N 0.604 4.201 39.901", "Ti -0.355 7.158 41.972", "N -0.377 2.329 41.990", "Ti -1.345 5.231 44.060", "N 2.508 8.107 44.085", "Ti 1.414 6.198 39.751", "N -6.136 5.215 39.842", "Ti 0.592 4.277 41.978", "N -3.269 11.005 41.937", "Ti -0.367 2.331 44.083", "N -4.231 9.076 44.028", "Ti -5.302 7.080 39.928", "N -1.349 10.057 39.869", "Ti -6.168 5.240 41.971", "N -2.304 8.118 41.919", "Ti -3.266 10.995 44.045", "N -3.260 6.191 44.039", "Ti -4.230 4.161 39.938", "N -0.396 7.240 39.908", "Ti -1.325 10.029 41.971", "N -1.330 5.224 41.949", "Ti -2.305 8.112 44.018", "N -2.299 3.304 44.088", "Ti -1.272 5.145 39.907", "N 2.490 8.087 39.914", "Ti -2.272 3.283 42.001", "N 1.547 6.181 41.914", "Ti 0.589 9.085 44.088", "N 0.589 4.263 44.076", "Ti -0.381 2.341 39.912", "N -4.165 9.104 39.673", "Ti 2.481 8.090 41.983", "N -5.184 7.148 41.913", "Ti 1.546 6.180 44.089", "N -6.149 5.225 44.077", "Ti -6.142 5.226 46.181", "N -2.302 8.113 46.146", "Ti -3.265 11.001 48.260", "N -3.265 6.190 48.271", "Ti -4.226 9.077 50.367", "N -4.226 4.264 50.373", "Ti -5.188 7.151 52.482", "N -1.338 10.038 52.482", "Ti -6.150 5.226 54.584", "N -2.300 8.113 54.584", "Ti -1.346 10.042 46.184", "N -1.339 5.227 46.161", "Ti -2.299 8.114 48.263", "N -2.303 3.304 48.284", "Ti -3.263 6.188 50.359", "N 0.586 9.075 50.373", "Ti -4.225 4.263 52.482", "N -0.376 7.151 52.482", "Ti -1.338 10.038 54.584", "N -1.338 5.226 54.584", "Ti -2.306 3.307 46.174", "N 1.550 6.188 46.165", "Ti 0.587 9.073 48.261", "N 0.589 4.264 48.280", "Ti -0.374 7.151 50.381", "N -0.375 2.339 50.373", "Ti -1.338 5.226 52.482", "N 2.512 8.113 52.482", "Ti -2.300 3.301 54.584", "N 1.549 6.188 54.584", "Ti 2.517 8.108 46.173", "N -5.186 7.152 46.142", "Ti 1.548 6.187 48.251", "N -6.147 5.226 48.279", "Ti 0.587 4.264 50.379", "N -3.262 11.000 50.373", "Ti -0.376 2.339 52.482", "N -4.225 9.076 52.482", "Ti 2.512 8.113 54.584", "N -5.188 7.151 54.584", "Ti -4.223 9.068 46.177", "N -4.225 4.265 46.152", "Ti -5.189 7.150 48.266", "N -1.340 10.038 48.279", "Ti -6.152 5.225 50.368", "N -2.301 8.113 50.373", "Ti -3.263 11.000 52.482", "N -3.263 6.188 52.482", "Ti -4.225 9.076 54.584", "N -4.225 4.264 54.584", "Ti -3.266 6.192 46.184", "N 0.586 9.075 46.175", "Ti -4.225 4.263 48.262", "N -0.379 7.150 48.282", "Ti -1.337 10.037 50.367", "N -1.339 5.226 50.372", "Ti -2.300 8.113 52.482", "N -2.300 3.301 52.482", "Ti -3.263 6.188 54.584", "N 0.587 9.076 54.584", "Ti -0.383 7.153 46.168", "N -0.375 2.338 46.175", "Ti -1.338 5.227 48.262", "N 2.513 8.112 48.284", "Ti -2.300 3.300 50.382", "N 1.549 6.188 50.369", "Ti 0.587 9.076 52.482", "N 0.587 4.263 52.482", "Ti -0.376 7.151 54.584", "N -0.376 2.339 54.584", "Ti 0.592 4.261 46.172", "N -3.265 10.998 46.151", "Ti -0.376 2.342 48.261", "N -4.224 9.073 48.274", "Ti 2.510 8.113 50.382", "N -5.187 7.150 50.374", "Ti 1.549 6.188 52.482", "N -6.150 5.226 52.482", "Ti 0.587 4.264 54.584", "N -3.263 11.000 54.584"], "doped": ["Si 1.914 4.133 7.451", "Si -3.861 3.785 8.737", "Si -3.874 5.719 10.099", "Si -1.952 1.925 11.460", "Si -1.963 3.854 12.823", "Si -3.891 11.565 14.186", "Si -0.051 1.945 15.549", "Si -1.980 9.659 16.912", "Si 1.914 7.982 7.451", "Si -3.861 7.634 8.737", "Si -3.874 9.568 10.099", "Si -1.952 5.774 11.460", "Si -1.963 7.704 12.823", "Si -0.041 3.865 14.186", "Si -0.052 5.795 15.549", "Si -5.829 5.810 16.912", "Si -1.936 4.133 7.451", "Si -3.861 11.484 8.737", "Si -0.024 1.869 10.099", "Si -1.952 9.624 11.460", "Si -5.812 3.854 12.823", "Si -0.041 7.715 14.186", "Si -0.052 9.645 15.549", "Si 1.870 5.810 16.912", "Si -1.936 7.982 7.451", "Si -0.011 3.785 8.737", "Si -0.024 5.719 10.099", "Si -5.802 5.774 11.460", "Si 1.887 3.854 12.823", "Si -3.891 3.865 14.186", "Si -3.901 5.795 15.549", "Si -1.980 1.960 16.912", "Si -5.786 4.133 7.451", "Si -0.011 7.634 8.737", "Si -0.024 9.568 10.098", "Si 1.897 5.774 11.460", "Si 1.887 7.704 12.823", "Si -3.891 7.715 14.186", "Si -3.901 9.645 15.549", "Si -1.980 5.810 16.912", "H 1.915 5.606 7.249", "H -5.786 7.416 6.078", "H -1.936 1.756 7.248", "H 1.914 7.415 6.078", "H -1.935 3.566 6.078", "H -1.937 5.606 7.249", "H -1.935 9.455 7.247", "H -1.936 7.415 6.078", "H -5.785 5.606 7.248", "H -5.785 3.566 6.078", "Si -5.840 3.890 18.275", "Si -0.069 7.754 19.638", "Si -0.079 9.683 21.002", "Si 1.843 5.849 22.366", "Si 1.833 7.778 23.730", "Si -3.945 7.792 25.094", "Si -3.956 9.721 26.460", "Si -2.032 5.875 27.811", "Si -2.036 7.803 29.167", "Si -0.128 3.958 30.552", "Si 1.859 3.890 18.275", "Si -3.918 3.904 19.638", "Si -3.929 5.833 21.001", "Si -2.007 1.999 22.365", "Si -2.018 3.930 23.727", "Si -3.945 11.642 25.095", "Si -0.107 2.027 26.454", "Si -2.032 9.738 27.821", "Si -5.904 3.977 29.178", "Si -0.126 7.815 30.543", "Si 1.859 7.740 18.275", "Si -3.919 7.754 19.638", "Si -3.929 9.684 21.001", "Si -2.008 5.849 22.363", "Si -2.019 7.778 23.727", "Si -0.095 3.944 25.088", "Si -0.105 5.873 26.451", "Si -5.886 5.896 27.818", "Si 1.805 3.976 29.187", "Si -3.983 3.999 30.532", "Si -1.990 3.890 18.275", "Si 3.781 7.754 19.638", "Si -0.079 1.984 21.002", "Si -2.008 9.698 22.364", "Si -5.869 3.927 23.728", "Si -0.098 7.793 25.089", "Si -0.108 9.722 26.452", "Si 1.812 5.892 27.822", "Si 1.806 7.821 29.188", "Si -3.956 7.848 30.530", "Si -1.990 7.739 18.275", "Si -0.069 3.905 19.639", "Si -0.079 5.834 21.002", "Si -5.857 5.848 22.365", "Si -5.866 7.777 23.728", "Si -3.947 3.942 25.089", "Si -3.957 5.869 26.454", "Si -2.037 2.034 27.815", "Si -2.046 3.957 29.181", "Si 3.726 7.837 30.559", "Si -0.129 5.882 31.906", "Si -5.869 5.917 33.302", "Si -5.906 7.808 34.711", "Si -3.854 4.020 36.215", "Si -3.086 5.980 37.560", "Si -0.173 9.768 31.869", "Si 1.813 5.840 33.247", "Si 1.713 7.793 34.502", "Si -3.919 7.743 36.061", "Te -4.221 9.983 37.313", "Si -3.978 5.941 31.890", "Si -2.134 2.074 33.227", "Si -2.123 4.028 34.565", "Si 3.642 8.099 35.756", "Si -0.781 2.125 37.223", "Si -3.953 9.763 31.917", "Si -2.067 5.963 33.254", "Si -2.017 7.895 34.647", "Si -0.242 3.992 35.922", "Si -0.675 5.869 37.252", "Si -0.133 2.051 31.950", "Si -2.043 9.829 33.316", "Si -5.800 4.051 34.744", "Si -0.102 7.822 36.019", "Si -3.201 1.986 37.270", "Ti -3.254 10.936 39.935", "N -3.299 6.148 39.385", "Ti -4.214 9.039 41.989", "N -4.198 4.227 41.901", "Ti -5.174 7.120 44.029", "N -1.317 10.011 44.075", "Ti -2.254 8.150 39.952", "N -2.245 3.309 39.883", "Ti -3.213 6.123 41.950", "N 0.615 9.051 41.947", "Ti -4.211 4.237 44.022", "N -0.353 7.127 44.062", "Ti 0.598 9.022 39.843", "N 0.651 4.203 39.849", "Ti -0.349 7.098 41.947", "N -0.353 2.298 41.946", "Ti -1.310 5.200 44.050", "N 2.529 8.086 44.080", "Ti 1.622 6.193 39.913", "N -6.125 5.156 39.823", "Ti 0.573 4.204 41.955", "N -3.245 10.960 41.955", "Ti -0.356 2.299 44.061", "N -4.208 9.043 44.080", "Ti -5.227 7.130 39.950", "N -1.343 9.993 39.875", "Ti -6.145 5.181 41.960", "N -2.275 8.071 41.935", "Ti -3.243 10.969 44.054", "N -3.240 6.157 44.038", "Ti -4.268 4.143 39.895", "N -0.340 7.178 39.880", "Ti -1.278 9.996 41.965", "N -1.308 5.199 41.902", "Ti -2.279 8.083 44.029", "N -2.280 3.276 44.057", "Ti -1.146 5.137 39.795", "N 2.527 8.063 39.882", "Ti -2.246 3.283 41.922", "N 1.574 6.156 41.933", "Ti 0.607 9.061 44.074", "N 0.607 4.236 44.071", "Ti -0.332 2.210 39.834", "N -4.204 8.964 39.966", "Ti 2.515 8.122 41.977", "N -5.164 7.099 41.930", "Ti 1.572 6.168 44.052", "N -6.132 5.197 44.067", "Ti -6.133 5.203 46.171", "N -2.284 8.090 46.148", "Ti -3.250 10.986 48.258", "N -3.253 6.174 48.267", "Ti -4.221 9.069 50.374", "N -4.221 4.257 50.372", "Ti -5.188 7.151 52.482", "N -1.338 10.038 52.482", "Ti -6.150 5.226 54.584", "N -2.300 8.113 54.584", "Ti -1.321 10.018 46.181", "N -1.323 5.205 46.152", "Ti -2.290 8.101 48.263", "N -2.292 3.290 48.279", "Ti -3.257 6.180 50.357", "N 0.591 9.068 50.370", "Ti -4.225 4.263 52.482", "N -0.376 7.151 52.482", "Ti -1.338 10.038 54.584", "N -1.338 5.226 54.584", "Ti -2.283 3.290 46.167", "N 1.562 6.168 46.157", "Ti 0.594 9.062 48.252", "N 0.597 4.250 48.275", "Ti -0.370 7.143 50.373", "N -0.370 2.332 50.372", "Ti -1.338 5.226 52.482", "N 2.512 8.113 52.482", "Ti -2.300 3.301 54.584", "N 1.549 6.188 54.584", "Ti 2.525 8.094 46.173", "N -5.172 7.127 46.148", "Ti 1.561 6.176 48.260", "N -6.137 5.213 48.276", "Ti 0.590 4.255 50.368", "N -3.257 10.993 50.372", "Ti -0.376 2.339 52.482", "N -4.225 9.076 52.482", "Ti 2.512 8.113 54.584", "N -5.188 7.151 54.584", "Ti -4.209 9.051 46.170", "N -4.209 4.243 46.144", "Ti -5.180 7.136 48.262", "N -1.328 10.024 48.277", "Ti -6.146 5.219 50.370", "N -2.296 8.106 50.374", "Ti -3.263 11.000 52.482", "N -3.263 6.188 52.482", "Ti -4.225 9.076 54.584", "N -4.225 4.264 54.584", "Ti -3.251 6.169 46.177", "N 0.603 9.056 46.163", "Ti -4.216 4.249 48.260", "N -0.368 7.136 48.278", "Ti -1.331 10.031 50.368", "N -1.333 5.219 50.370", "Ti -2.300 8.113 52.482", "N -2.300 3.301 52.482", "Ti -3.263 6.188 54.584", "N 0.587 9.076 54.584", "Ti -0.364 7.125 46.169", "N -0.362 2.319 46.161", "Ti -1.326 5.213 48.254", "N 2.522 8.099 48.279", "Ti -2.294 3.294 50.376", "N 1.555 6.181 50.372", "Ti 0.587 9.076 52.482", "N 0.587 4.263 52.482", "Ti -0.376 7.151 54.584", "N -0.376 2.339 54.584", "Ti 0.605 4.240 46.176", "N -3.248 10.980 46.159", "Ti -0.366 2.323 48.259", "N -4.215 9.059 48.277", "Ti 2.516 8.108 50.375", "N -5.182 7.144 50.373", "Ti 1.549 6.188 52.482", "N -6.150 5.226 52.482", "Ti 0.587 4.264 54.584", "N -3.263 11.000 54.584"]}, "notes_on_the_results": {"warnings": ["In r²SCAN a site about halfway to the interior of Si differs from the like site there by −0.14 eV, so that reference depends on its depth or its neighbours.", "In r²SCAN the segregation energy from Si changes by +0.33 eV at the lower density, so the main value isn't a lone dopant's."]}, "run_times": ["r²SCAN relaxation in our DFT code, 22 runs (253 atoms): 618 to 2,269 s each on 16 vCPUs (AMD EPYC).", "search of the dopant's sites with the learned potential PET-MAD (253 atoms): 1,042 s on 16 vCPUs (AMD EPYC).", "r²SCAN single point in our DFT code, 12 runs (253 to 506 atoms): 439 to 622 s each on 32 vCPUs (AMD EPYC).", "HSE06 single point in our DFT code, 8 runs (253 atoms): 324 to 426 s each on 32 vCPUs (AMD EPYC).", "r²SCAN single point in our DFT code, 8 runs (253 atoms): 171 to 212 s each on 16 vCPUs (AMD EPYC).", "r²SCAN relaxation in our DFT code, 4 runs (506 atoms): 709 to 1,073 s each on 32 vCPUs (AMD EPYC).", "run in our DFT code that needed a larger machine, 3 runs (506 atoms): 1,156 to 1,335 s each on 32 vCPUs (AMD EPYC).", "run in our DFT code that needed a larger machine, 2 runs (506 atoms): 1,044 to 1,058 s each on 60 vCPUs (Intel Xeon).", "r²SCAN single point in our DFT code, 3 runs (506 atoms): 849 to 1,429 s each on 60 vCPUs (Intel Xeon).", "r²SCAN band edges of a bulk crystal in our DFT code, 2 runs (2 atoms): 5 s each on 16 vCPUs (AMD EPYC).", "HSE06 band edges of a bulk crystal in our DFT code (2 atoms): 7 s on 16 vCPUs (AMD EPYC)."]}